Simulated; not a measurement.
{"formula": "Li2Cu2TeO6", "space_group": "C2/m", "property": "phonon spectrum", "method": {"name": "harmonic phonons by finite displacements in r²SCAN", "program": "The DFT code for the forces and phonopy 4.13 for the interpolation, with our own scripts for the force constants and sums", "known_error": "In our tests of r²SCAN on magnetic insulators, mostly with a U, the highest optical frequency at Γ, without any longitudinal shift, was typically 1% from the measured one and at worst 35% (17 crystals), and the entropy, which lacks the spins' part, up to 22% too low (4)."}, "notes": ["The force constants are from frozen waves at 8 distinct wavevectors, on a superlattice that is at least 10 Å across.", "Its magnetic state has less symmetry than its space group, as has any distortion that comes with it, which can split modes, and where it makes two kinds of one named point, the softer is listed.", "The LO–TO splitting is from Born charges and ε∞ found by perturbation theory with PBEsol+U, on the crystal as relaxed in PBEsol+U, with a U of 7 eV on Cu, so the longitudinal modes and the highest frequency are less sure than the rest.", "The optical frequencies at Γ are without the shift of the longitudinal modes.", "The sums over the modes are given whether or not the crystal survives to each temperature, and leave out anharmonicity, thermal expansion and the spins' part.", "An instability between the calculated wavevectors could be missed, as could a weak one to a uniform strain.", "The Debye temperature is that of a Debye spectrum with the same mean frequency, and can lie far from the usual one, which rests on the sound waves.", "The dispersion's lines are in the reciprocal axes of the conventional cell, and run from Γ up to the wave that doubles the primitive cell. A point with * is interpolated, which is least sure for the lowest branches, and can make a real mode imaginary. At ζ = 0 the longitudinal modes have their shift for that direction. The moments make some equivalent directions unlike. Each line is only one of those, and its indices don't say which.", "Wavevectors q are in the reciprocal axes of the conventional cell. After ≡ comes the shortest equivalent one.", "The values leave out spin–orbit coupling.", "The remaining notes are on the crystal's structure and ground state.", "r²SCAN can choose the wrong magnetic order, or give one to a crystal that really has none."], "caution": "The crystal's structure or ground state is in some doubt; see the notes after the results.", "structure": {"cell": {"a": 5.685, "b": 8.59, "c": 5.356, "beta": 115.76}, "sites": [["Li", "4g", 0, 0.1999, 0], ["Cu", "4h", 0, 0.3366, 0.5], ["Te", "2c", 0, 0, 0.5], ["O", "4i", 0.2374, 0, 0.3202], ["O", "8j", 0.1936, 0.1662, 0.7444]], "relaxed_in": "r²SCAN", "starting_structure": "a calculated one from the Materials Project"}, "values": {"has_imaginary_modes": false, "highest_frequency_cm-1": 712, "optical_frequencies_at_gamma_cm-1": [104, 123, 146, 202, 206, 229, 240, 259, 263, 290, 296, 309, 338, 342, 348, 368, 392, 410, 440, 470, 492, 498, 507, 512, 551, 575, 612, 617, 670, 686], "highest_longitudinal_frequency_at_gamma_cm-1": 708, "frequencies_at_zone_boundary_cm-1": {"q = (0, 0, 1/2)": [55, 56, 86, 90, 129, 154, 210, 224, 232, 253, 256, 267, 289, 293, 298, 307, 343, 396, 398, 399, 436, 448, 475, 490, 495, 518, 531, 544, 582, 590, 671, 685, 689], "q = (1/2, 1/2, 0)": [79, 97, 103, 127, 134, 173, 188, 198, 207, 220, 251, 272, 294, 298, 324, 332, 348, 363, 372, 382, 425, 461, 467, 494, 500, 504, 531, 555, 598, 632, 640, 682, 689], "q = (1, 0, 1/2) ≡ (0, 1, 1/2)": [86, 106, 110, 129, 152, 153, 198, 198, 225, 228, 230, 252, 255, 284, 296, 353, 363, 364, 378, 379, 454, 454, 455, 478, 487, 526, 557, 560, 614, 614, 646, 669, 686], "q = (1, 0, 0) ≡ (0, 1, 0)": [90, 92, 115, 128, 146, 154, 180, 203, 217, 219, 258, 271, 278, 282, 286, 337, 359, 360, 368, 387, 430, 458, 475, 480, 480, 548, 551, 557, 587, 589, 636, 685, 712], "q = (1/2, 1/2, 1/2)": [91, 92, 103, 111, 126, 176, 182, 190, 222, 234, 240, 273, 282, 295, 328, 334, 362, 368, 368, 381, 415, 448, 480, 488, 490, 526, 534, 581, 592, 609, 620, 685, 694]}, "dispersion_cm-1": {"(ζ, 0, 0)": {"ζ = 0": [0, 0, 0, 104, 133, 146, 202, 206, 234, 240, 263, 265, 290, 296, 338, 340, 348, 360, 368, 392, 440, 455, 470, 492, 498, 507, 512, 575, 590, 617, 670, 671, 686], "ζ = 1/2*": [71, 93, 100, 127, 136, 158, 166, 204, 211, 249, 256, 276, 282, 295, 323, 328, 351, 365, 379, 402, 430, 448, 457, 476, 494, 525, 530, 550, 601, 618, 660, 681, 685], "ζ = 1": [90, 92, 115, 128, 146, 154, 180, 203, 217, 219, 258, 271, 278, 282, 286, 337, 359, 360, 368, 387, 430, 458, 475, 480, 480, 548, 551, 557, 587, 589, 636, 685, 712]}, "(0, ζ, 0)": {"ζ = 0": [0, 0, 0, 104, 123, 146, 206, 225, 229, 240, 259, 263, 293, 296, 309, 341, 342, 348, 368, 392, 410, 470, 492, 497, 507, 512, 551, 560, 575, 612, 617, 686, 708], "ζ = 1/2*": [54, 72, 96, 123, 134, 158, 198, 206, 214, 237, 251, 259, 279, 288, 326, 328, 336, 347, 372, 388, 442, 469, 471, 478, 498, 534, 551, 559, 582, 596, 631, 686, 709], "ζ = 1": [90, 92, 115, 128, 146, 154, 180, 203, 217, 219, 258, 271, 278, 282, 286, 337, 359, 360, 368, 387, 430, 458, 475, 480, 480, 548, 551, 557, 587, 589, 636, 685, 712]}, "(0, 0, ζ)": {"ζ = 0": [0, 0, 0, 104, 127, 146, 202, 206, 233, 240, 262, 263, 290, 296, 309, 338, 348, 368, 380, 392, 440, 470, 486, 492, 498, 512, 518, 551, 575, 617, 667, 671, 686], "ζ = 1/4*": [37, 40, 71, 98, 122, 149, 205, 218, 229, 245, 259, 268, 291, 294, 308, 313, 347, 387, 388, 394, 443, 451, 481, 490, 498, 515, 526, 547, 578, 602, 669, 679, 688], "ζ = 1/2": [55, 56, 86, 90, 129, 154, 210, 224, 232, 253, 256, 267, 289, 293, 298, 307, 343, 396, 398, 399, 436, 448, 475, 490, 495, 518, 531, 544, 582, 590, 671, 685, 689]}}, "density_of_states": {"bin_width_cm-1": 40, "percent_of_modes": [0, 2, 9, 6, 5, 8, 8, 7, 7, 8, 3, 8, 6, 6, 5, 4, 2, 5]}, "mean_frequency_cm-1": 361, "mean_frequency_by_element_cm-1": {"Li": 309, "Cu": 206, "Te": 248, "O": 448}, "debye_temperature_of_the_mean_frequency_K": 692, "widest_gap_cm-1": 0, "zero_point_energy_meV_per_atom": 67.1, "vibrational_free_energy_meV_per_atom": {"50 K": 67, "100 K": 66, "200 K": 57, "298 K": 42, "600 K": -42, "1000 K": -208}, "vibrational_entropy_J_per_K_mol_atoms": {"50 K": 1.1, "100 K": 4.2, "200 K": 11.7, "298 K": 18.5, "600 K": 33.5, "1000 K": 45.7}, "isochoric_heat_capacity_J_per_K_mol_atoms": {"50 K": 2.5, "100 K": 7.1, "200 K": 14.8, "298 K": 19.0, "600 K": 23.1, "1000 K": 24.3}, "isochoric_specific_heat_at_298_K_J_per_g_K": 0.574, "mean_on_site_force_constant_N_per_m": {"Li": 43, "Cu": 222, "Te": 701, "O": 215}, "rms_displacement_along_one_axis_at_298_K_Å": {"Li": 0.136, "Cu": 0.087, "Te": 0.062, "O": 0.084}, "rms_displacement_along_one_axis_at_0_K_Å": {"Li": 0.094, "Cu": 0.043, "Te": 0.029, "O": 0.055}, "rms_displacement_by_axis_at_298_K_Å": {"Li": {"a": 0.121, "b": 0.167, "c": 0.112}, "Cu": {"a": 0.089, "b": 0.061, "c": 0.113}, "Te": {"a": 0.062, "b": 0.053, "c": 0.071}, "O": {"a": 0.088, "b": 0.074, "c": 0.092}}}, "ground_state": {"method": "r²SCAN", "program": "dft", "energy_above_hull_meV_per_atom": 16, "magnetic_order": "antiferromagnetic"}, "notes_on_the_results": {"notes": ["The zone's boundary is listed only where a wave doubles the cell. The softest mode there has 41% of its kinetic energy on Te, 32% on Cu and 25% on O, and moves the atoms mostly along a.", "The spectrum has no gap wider than 6 cm⁻¹.", "The forces are those of its calculated antiferromagnetic order at 0 K.", "The remaining notes are on the crystal's structure and ground state.", "Without a U, the gap in r²SCAN of a compound with moments on an open d shell can be several times too narrow."]}, "run_times": {"this_property": ["r²SCAN single point, 163 runs (spin-polarised): from 16 s (22 atoms, 108 k-points) to 87 s (44 atoms, 54 k-points) on 16 vCPUs (AMD EPYC), summing to 2.5 h.", "PBEsol+U single point, 4 runs (22 atoms, spin-polarised): from 9 s (24 k-points, light settings) to 30 s (48 k-points) on 4 vCPUs (AMD EPYC), summing to 79 s.", "PBEsol+U single point (22 atoms, 168 k-points, spin-polarised): 18 s on 16 vCPUs (AMD EPYC).", "PBEsol+U search for the lowest filling of the orbitals, 2 runs (22 atoms, 12 k-points, spin-polarised, light settings): 9 to 15 s each on 4 vCPUs (AMD EPYC).", "PBEsol+U relaxation (22 atoms, 48 k-points, spin-polarised, 6 steps): 15 s on 16 vCPUs (AMD EPYC).", "PBEsol+U single point with band energies, 3 runs (22 atoms, 168 k-points, spin-polarised): from 19 s (bands at 30 k-points) to 29 s (bands at 143 k-points) on 16 vCPUs (AMD EPYC), summing to 69 s.", "PBEsol+U DFPT permittivity and Born charges with their ground state (22 atoms, 80 k-points, further k-points of its own for the field's response, spin-polarised): 69 s on 16 vCPUs (AMD EPYC).", "phonopy, phonon spectrum and thermal properties from given force constants (11 atoms): 20 s on 4 vCPUs (Intel Xeon).", "phonopy, phonon density of states from given force constants (11 atoms): 10 s on 4 vCPUs (Intel Xeon).", "phonopy, phonon dispersion from given force constants (11 atoms): 2 s on 4 vCPUs (Intel Xeon).", "Together these used 41 vCPU-hours."]}}